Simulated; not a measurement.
{"formula": "AgAu3In", "space_group": "P2_1/m", "property": "electric field gradients and quadrupole couplings", "method": {"name": "r²SCAN", "program": "dft", "known_error": "These runs use's own PAW data, which differ from the ground state's."}, "notes": ["The gradients are for atoms at rest. Vzz is the tensor's principal value of largest size. A coupling is the size of eQVzz/h, for the isotope's tabulated quadrupole moment Q (Stone, IAEA, INDC(NDS)-0833, 2021). A site's number counts its element's sites in the structure's order.", "Spin–orbit coupling is left out, which can move the gradients at and beside Au and In. In our tests it moved some heavy elements' by next to nothing, and Bi's in Bi₂Se₃ by over half."], "caution": "Some of these results are doubtful; see the notes after them.", "values": {"sites": {"Ag": {"Vzz_1e21_V_per_m2": 1.52, "asymmetry": 0.36}, "Au1": {"Vzz_1e21_V_per_m2": -8.2, "asymmetry": 0.33, "Vzz_axis": "at 72° to its shortest bond (to Ag)", "isotope": "197Au", "quadrupole_coupling_size_MHz": 109, "highest_NQR_line_MHz": 55.2}, "Au2": {"Vzz_1e21_V_per_m2": -5.84, "asymmetry": 0.04, "Vzz_axis": "at 65° to its shortest bond (to In)", "isotope": "197Au", "quadrupole_coupling_size_MHz": 77.2, "highest_NQR_line_MHz": 38.6}, "Au3": {"Vzz_1e21_V_per_m2": -3.56, "asymmetry": 0.14, "Vzz_axis": "along a", "isotope": "197Au", "quadrupole_coupling_size_MHz": 47.1, "highest_NQR_line_MHz": 23.6}, "In": {"Vzz_1e21_V_per_m2": -3.28, "asymmetry": 0.78, "isotope": "115In", "quadrupole_coupling_size_MHz": 61.2, "highest_NQR_line_MHz": 9.68}}}, "structure": {"cell": {"a": 5.138, "b": 4.882, "c": 7.725, "beta": 109.64}, "sites": [["Ag", "2e", 0.2415, 0.25, 0.1835], ["Au", "2e", 0.0554, 0.25, 0.7882], ["Au", "2e", 0.4516, 0.25, 0.5897], ["Au", "2e", 0.6563, 0.25, 0.9897], ["In", "2e", 0.8324, 0.25, 0.3816]], "relaxed_in": "r²SCAN", "starting_structure": "a calculated one from the Alexandria database"}, "ground_state": {"method": "r²SCAN", "program": "dft", "energy_above_hull_meV_per_atom": 40, "magnetic_order": "none"}, "notes_on_the_results": {"notes": ["At Au2, a coarser mesh of k-points changes the gradient by 8%.", "At Au3, a coarser mesh of k-points changes the gradient by 6%.", "By Löwdin's projections in the DFT code, Au1's d orbitals hold 9.74 electrons, and dxy + dx²−y² − (dxz + dyz)/2 − dz² is −0.02, with z along the axis of Vzz; Au2's d orbitals hold 9.72 electrons, and dxy + dx²−y² − (dxz + dyz)/2 − dz² is 0.00, with z along the axis of Vzz; Au3's d orbitals hold 9.77 electrons, and dxy + dx²−y² − (dxz + dyz)/2 − dz² is −0.02, with z along the axis of Vzz. These counts move charge from anions to cations, so they compare only between sites with like neighbours, and to about 0.03 electron. A positive imbalance makes Vzz more positive, but uneven p orbitals, which aren't counted, often outweigh it.", "The gradient at Au1, Au2 and Au3 is less sure than the known error says. Those of linear gold(I) were 11 to 38% too small, and those of square-planar gold(III) up to 1.9 mm/s off, most of all where the measured one is near zero.", "At Ag and In, a coarser mesh of k-points may change the gradient by up to a quarter, or by 0.04 × 10²¹ V/m² where it is small."]}, "run_times": {"this_property": ["r²SCAN single point with electric field gradients (10 atoms, 2,160 k-points): 44 s on 16 vCPUs (Intel Xeon).", "r²SCAN single point with electric field gradients on a coarser k-mesh as a check (10 atoms, 1,050 k-points): 50 s on 16 vCPUs (Intel Xeon).", "r²SCAN single point (10 atoms, 490 k-points): 13 s on 16 vCPUs (AMD EPYC).", "Together these used 29 vCPU-minutes."]}}